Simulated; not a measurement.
{"material": "amorphous ZrO₂", "defect": "Ca in place of Zr", "method": "These results are calculated by density functional theory, in the hybrid HSE06 unless a key names another functional. The film is modelled by 6 periodic cells, with no surface, which were chosen from 12 for a low energy and a wide gap. First the learned potential PET-MAD-S 1.6 quenched them from the melt at about 70 K/ps, with springs to keep hot anions from pairing. r²SCAN then aged each by keeping whichever of over 100 local disturbances lowered it, and r²SCAN+rVV10 relaxed it to zero stress. Plain r²SCAN then relaxed its atoms once more. Each site is a random Zr atom of a cell. The film only relaxes about the defect, and isn't melted or annealed with it, so an impurity that was there during growth may be bonded otherwise. Our plane-wave PAW DFT code relaxed each charge at fixed volume and spin, first in r²SCAN (500 eV) from distorted starts and from the neighbouring charges' structures, and then in HSE06 (450 eV) from the best of those, at Γ. Spin–orbit coupling and zero-point motion are left out. Charged cells have Kumagai and Oba's correction, and vertical levels that of Gake et al., both in our own code, with the film's dielectric constants from perturbation theory in r²SCAN, at Γ in one to three of its cells.", "known_error": "In our tests, mostly on vacancies, H and main-group guests in oxides and nitrides, a site's thermodynamic level in HSE06 moved by 0.05 eV in VASP at the same structures (root mean square), by 0.2 in a cell four times as large, and by 0.2 with 60% more starts, which moved a mean of six sites by 0.1. Most hardly moved, and a few by 1 eV or more. Those starts moved HSE06's vertical levels by 0.4 eV, and formation energies in both HSE06 and r²SCAN by 0.2, apart from two sites in Si₃N₄. Where we compared them, HSE06's gaps of such cells lay from about 1.5 eV under measured ones (SiO₂ and AlN) to about 1 over (Nb₂O₅), so whether a level near an edge is in a real film's gap isn't settled.", "check_against_measurements": "In HSE06, eleven vertical levels in amorphous oxides were 0.9 eV from measured absorption, photoemission and detrapping energies (root mean square), which misses our bar of 0.6, though an absorption also has the attraction that these leave out. The error in a change was 1.2 eV, against 2.1 for predicting none. HSE06's thermodynamic levels in two silicate glasses failed against redox potentials in melts: under 80% of pairs were in order, and changes were worse than predicting none. A melt compensates each charge and these cells don't, and the errors follow the defect's charge, by about 1 eV for each unit.", "definitions": "A level is the Fermi level at which two relaxed charges are equal in energy, whatever barrier lies between them. A vertical level keeps the atoms of its first charge, and has no attraction between electron and hole. Each method's edges are its own highest filled and lowest empty levels of the same cell with nothing added. They can be tail states, and they and the film's own traps can lie on the miscoordinated atoms that a fast quench leaves. U is the level at which a charge gains an electron less that at which it loses one. It is given only at sites where every carrier is on or beside the defect, and the spin on the Ca changes in both steps with no bond between anions made or broken, so its mean needn't be the difference of the mean levels. A carrier counts as spread if under about half of it lies in a sphere of 15 atoms' volume. So small a cell can't hold a shallow, hydrogen-like state. A state with no unpaired electron is spin-restricted. Each method has its own state of each charge, which is the lowest that it found, except that one with a spread carrier has to be 0.7 eV lower to count, and one with a carrier trapped elsewhere 0.5 eV. Charges that weren't tried can be lower, as the film itself can trap further carriers. A bond is any contact within 0.45 Å of the covalent radii's sum that no third atom bridges at over 80°. Formation energies have the Fermi level at the method's own valence edge, and exchange atoms with fcc Ca and ω-Zr. They leave out what the glass itself gained, where undoing the defect shows a gain. If the Ca held all the change, its formal valence would be the charge plus 4.", "charges_tried": ["0", "−1", "−2"], "sites": 6, "levels": [{"charges": "0/−1", "above_valence_edge_in_hse06_ev": {"mean": 2.2, "standard_deviation": 0.27, "sites": 6}, "below_conduction_edge_in_hse06_ev": {"mean": 3.01, "standard_deviation": 0.3, "sites": 6}, "above_valence_edge_by_site_in_hse06_ev": [2.62, 2.26, 2.26, 2.25, 1.87, 1.93], "above_valence_edge_where_all_carriers_are_on_or_beside_the_defect_in_hse06_ev": {"mean": 2.19, "standard_deviation": 0.3, "sites": 5}, "above_valence_edge_in_r2scan_ev": {"mean": 1.27, "standard_deviation": 0.21, "sites": 6}, "notes_on_hse06": ["At 5 of the 6 sites the spin changes on the atoms beside the Ca, and hardly on the Ca itself.", "At 1 of the 6 sites a carrier lies mainly on the film's atoms beyond the defect's first neighbours at charge 0, in a trap that the film has anyway or that the defect made."]}, {"charges": "−1/−2", "above_valence_edge_in_hse06_ev": {"mean": 1.18, "standard_deviation": 0.22, "sites": 6}, "below_conduction_edge_in_hse06_ev": {"mean": 4.03, "standard_deviation": 0.13, "sites": 6}, "above_valence_edge_by_site_in_hse06_ev": [1.38, 1.32, 1.19, 0.79, 1.07, 1.33], "above_valence_edge_in_r2scan_ev": {"mean": 0.51, "standard_deviation": 0.24, "sites": 6}, "notes_on_hse06": ["At all 6 sites the spin changes on the atoms beside the Ca, and hardly on the Ca itself."]}, {"charges": "0/−2", "above_valence_edge_in_hse06_ev": {"mean": 1.69, "standard_deviation": 0.19, "sites": 6}, "below_conduction_edge_in_hse06_ev": {"mean": 3.52, "standard_deviation": 0.17, "sites": 6}, "above_valence_edge_by_site_in_hse06_ev": [2.0, 1.79, 1.73, 1.52, 1.47, 1.63], "above_valence_edge_where_all_carriers_are_on_or_beside_the_defect_in_hse06_ev": {"mean": 1.73, "standard_deviation": 0.2, "sites": 5}, "above_valence_edge_in_r2scan_ev": {"mean": 0.89, "standard_deviation": 0.19, "sites": 6}, "notes_on_hse06": ["At 1 of the 6 sites a carrier lies mainly on the film's atoms beyond the defect's first neighbours at charge 0, in a trap that the film has anyway or that the defect made."]}], "vertical_levels": [{"from_charge": "−1", "to_charge": "−2", "above_valence_edge_in_hse06_ev": {"mean": 2.95, "standard_deviation": 0.33, "sites": 6}, "below_conduction_edge_in_hse06_ev": {"mean": 2.26, "standard_deviation": 0.25, "sites": 6}, "above_valence_edge_by_site_in_hse06_ev": [3.46, 2.94, 2.96, 2.44, 2.91, 3.0]}, {"from_charge": "−2", "to_charge": "−1", "above_valence_edge_in_hse06_ev": {"mean": 0.11, "sites": 1}, "below_conduction_edge_in_hse06_ev": {"mean": 5.12, "sites": 1}, "above_valence_edge_by_site_in_hse06_ev": [null, null, null, null, null, 0.11], "notes_on_hse06": ["At 5 of the 6 sites there is no value, as a carrier lay away from the defect, the orbital nearest the gap wasn't the defect's, the changed state wasn't found on it, or a calculation failed. The mean leaves such sites out."]}], "states_in_hse06": [{"charge": "0", "sites_by_where_its_carriers_lie": {"on or beside the defect": 5, "some trapped elsewhere in the film": 1}, "sites_where_it_is_the_lowest_of_the_charges_tried_somewhere_in_the_gap": 6, "sites_by_unpaired_electrons": {"0": 6}, "sites_with_a_new_bond_between_anions": {"O–O": 6}, "the_guests_spin_and_bonds_are_of": "the 5 of these sites with no carrier elsewhere", "bonds_of_the_added_Ca": {"O": {"mean_number": 6.8, "mean_length_angstrom": 2.38}}, "formation_energy_in_r2scan_ev": {"mean": 5.1, "standard_deviation": 0.59, "sites": 6}}, {"charge": "−1", "sites_by_where_its_carriers_lie": {"on or beside the defect": 6}, "sites_where_it_is_the_lowest_of_the_charges_tried_somewhere_in_the_gap": 0, "sites_by_unpaired_electrons": {"1": 6}, "sites_by_element_with_most_spin": {"O": 6}, "spin_on_the_added_Ca_where_the_state_has_unpaired_electrons": {"mean": 0.0, "standard_deviation": 0.0, "sites": 6}, "bonds_of_the_added_Ca": {"O": {"mean_number": 6.8, "mean_length_angstrom": 2.37}}, "formation_energy_in_r2scan_ev": {"mean": 6.36, "standard_deviation": 0.51, "sites": 6}}, {"charge": "−2", "sites_where_it_is_the_lowest_of_the_charges_tried_somewhere_in_the_gap": 6, "sites_by_unpaired_electrons": {"0": 6}, "bonds_of_the_added_Ca": {"O": {"mean_number": 6.8, "mean_length_angstrom": 2.36}}, "formation_energy_in_r2scan_ev": {"mean": 6.88, "standard_deviation": 0.43, "sites": 6}}], "film": {"cells": 6, "atoms_in_a_cell": {"O": 72, "Zr": 36}, "atoms_of_all_its_cells_by_number_of_bonds_in_r2scan": {"O": {"2": 12, "3": 262, "4": 156, "5": 2}, "Zr": {"5": 6, "6": 79, "7": 109, "8": 21, "9": 1}}, "density_in_r2scan_rvv10_g_per_cm3": 5.51, "static_dielectric_constant_in_r2scan": 21.55, "electronic_dielectric_constant_in_r2scan": 4.72, "gap_in_hse06_ev": 5.21, "gap_in_r2scan_ev": 4.05, "cells_found_to_trap_one_hole_stably_with_nothing_added_in_hse06": "6 of 6", "level_of_that_hole_above_valence_edge_in_hse06_ev": {"mean": 0.97, "standard_deviation": 0.06, "sites": 6}, "cells_found_to_trap_one_electron_stably_with_nothing_added_in_hse06": "6 of 6", "level_of_that_electron_above_valence_edge_in_hse06_ev": {"mean": 4.61, "standard_deviation": 0.12, "sites": 6}}, "run_times": ["a batch of r²SCAN relaxations in our DFT code, 85 runs (108 atoms): 10 to 526 s each on 16 vCPUs (AMD EPYC, Intel Xeon).", "a batch of HSE06 relaxations in our DFT code, 45 runs (108 atoms): 41 to 1,112 s each on 16 vCPUs (AMD EPYC).", "a batch of HSE06 single points in our DFT code, 6 runs (108 atoms): 32 to 164 s each on 16 vCPUs (AMD EPYC)."]}